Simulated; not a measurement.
{"formula": "CaTa4Se8", "space_group": "R-3m", "property": "optical response and colour of a metal", "method": {"name": "r²SCAN", "program": "dft", "known_error": "In our tests on 21 metals, its reflectance near 633 nm missed the measured one by 4 percentage points in the median, but by 19 to 28 in copper, TiN and AuAl₂, and in an earlier test by 38 in VN."}, "notes": ["The spectrum is that of independent particles, without local fields or spin–orbit coupling. The free electrons' damping isn't calculated, but taken as 0.1 eV. The transitions between bands are smeared by 0.1 eV, and their lifetimes, which would smooth peaks and dips, are left out.", "The lowest plasmon is taken as the first energy at which ε₁ rises through zero with an ε₂ under 2, or under 5 if that zero is sharp. The strongest peak of energy loss can lie far higher. Over 8 eV ε₁ often grazes zero, so the plasmon can be many eV wide, and another zero could have counted. Its energy hasn't been tested against measurement."], "structure": {"cell": {"a": 7.047, "c": 21.794}, "sites": [["Ca", "3a", 0, 0, 0], ["Ta", "3b", 0, 0, 0.5], ["Ta", "9d", 0.5, 0, 0.5], ["Se", "6c", 0, 0, 0.2413], ["Se", "18h", 0.1639, 0.8361, 0.5751]], "relaxed_in": "r²SCAN", "starting_structure": "a calculated one from the Alexandria database"}, "values": {"unscreened_plasma_energy_of_free_electrons_eV": 3.34, "least_unscreened_plasma_energy_over_polarisations_eV": 1.02, "polarisation_of_plasmon_and_onset": "across c", "lowest_plasmon_eV": 19.28, "interband_onset_eV": null, "reflectance_percent": {"450 nm": 19, "550 nm": 28, "633 nm": 48, "650 nm": 50}, "permittivity_at_633_nm": {"ε1": -0.15, "ε2": 2.3}, "dip_in_reflectance": {"wavelength_nm": 480, "reflectance_percent": 17}, "interband_ε2": {"0.5 eV": 34, "0.75 eV": 29, "1 eV": 16, "1.25 eV": 8.8, "1.5 eV": 4.6, "2 eV": 2.0, "3 eV": 2.6, "5 eV": 8.2}, "plasmonic_quality_−ε1/ε2_at_633_nm": 0.07, "colour_CIELAB": {"L*": 62, "a*": 17, "b*": 21, "C*": 27}, "sunlight_absorbed_by_an_opaque_piece_percent": 55, "daylight_through_a_10_nm_film_percent": 70, "width_of_hyperbolic_range_eV": 1.13, "absorption_of_a_small_sphere_in_water_um2_per_um3": {"400 to 700 nm": 24, "700 to 1350 nm": 6.6}, "mean_interband_ε2_from_800_to_2500_nm": 18}, "ground_state": {"method": "r²SCAN", "program": "dft", "energy_above_hull_meV_per_atom": 105, "magnetic_order": "none"}, "notes_on_the_results": {"notes": ["A reflectance is a flat surface's at normal incidence, and the colour is that of its mirror reflection in daylight. They and ε are means over polarisations. The film is free-standing, and the sunlight is AM1.5G. The sphere is far smaller than the wavelength, and a value for a range is a mean over photon energy. The dip is the lowest clear local minimum from 390 to 750 nm, and its place is only rough.", "The crystal is so anisotropic that the film is calculated from the whole tensor of ε, and not from its mean. The film's value is the daylight that passes through flat grains which are much wider than the wavelength, averaged over all their orientations, for unpolarised light that falls face on. A single crystal 10 nm thick would pass 62 to 78%, depending on its orientation. A film whose grains are far smaller than its thickness would pass 70%, by Bruggeman's effective medium. We haven't tested either model of the grains against a measured film, and grains of a size between them can give a value outside both.", "The free electrons' plasma energy is 3.34 eV (4.0 across c and 1.0 along c). The plasmon is given for light polarised across c, where the crystal conducts best. That polarisation's ε₁ first rises through zero at 2.35 eV, but with an ε₂ of 2.3 that is too damped to count as a plasmon. With such a loss a zero counts only if its width is under a fifth of its energy, and this one's width is 0.61 eV. The lowest zero that is sharp, or has little loss, is the plasmon at 19.28 eV.", "Up to 8 eV, the mean ε₂ of the transitions between bands has a local peak of 11 at 6.1 eV. For light polarised across c, the ε₂ of the transitions between bands is already over 1 at 0.3 eV, the lowest energy that is looked at, so no onset is given. A clear window, in which it stays under 1 just above the plasmon, is looked for only where the plasmon lies under 5 eV.", "At 633 nm, by axis, ε is −3.9 + 3.1i across c and 7.4 + 0.65i along c. Depending on the polarisation, it reflects 61% across c and 21% along c, a contrast of 39 points by the unrounded values.", "Between 0.5 and 5 eV, a small sphere of it in water absorbs with its most prominent peak at 2.05 eV, where its cross-section for each volume is 51 μm² per μm³ and ε is −2.9 + 2.8i for the polarisation that absorbs most. The sphere's plasmon needs ε₁ near −3.5 and a small ε₂.", "From 0.93 eV to 2.06 eV the crystal is hyperbolic: ε₁ is negative for one polarisation and positive for another, and in both larger in size than ε₂. The loss matters least at 1.56 eV, where ε is −11 + 6.0i across c and 6.4 + 1.1i along c. Its lower end is set by the negative ε₁, and just beyond it ε is −29 + 29i across c. Its upper end is set by the negative ε₁, and just beyond it ε is −2.7 + 2.7i across c."]}, "run_times": {"this_property": ["r²SCAN single point with independent-particle optics (13 atoms, 200 k-points, 210 bands, k·p interpolation between the k-points): 3.2 min on 4 vCPUs (Intel Xeon)."]}}